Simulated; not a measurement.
{"formula": "NiAsSe", "space_group": "Pca2_1", "property": "electric field gradients and quadrupole couplings", "method": {"name": "r²SCAN", "program": "our DFT code", "known_error": "In our tests on 74 crystals, 83 quadrupole couplings of various elements lay typically 10% from the measured ones, and within 25% four times in five, though small ones can be far off."}, "notes": ["The gradients are for atoms at rest. Vzz is the tensor's principal value of largest size. A coupling is the size of eQVzz/h, for the isotope's tabulated quadrupole moment Q (Stone, IAEA, INDC(NDS)-0833, 2021).", "The gradient at Ni is less sure than the known error says. In our repeats of gradients over 0.3 × 10²¹ V/m² that passed our other checks, our DFT code's and VASP's sizes differed by over a quarter at 17 of 48 sites of Ni and 12 of 44 of Ir, against 4% of all others."], "caution": "Some of these results are doubtful; see the notes after them.", "values": {"sites": {"Ni": {"Vzz_1e21_V_per_m2": -1.51, "asymmetry": 0.28, "isotope": "61Ni", "quadrupole_coupling_size_MHz": 5.91, "highest_NQR_line_MHz": 2.99}, "As": {"Vzz_1e21_V_per_m2": 18.4, "asymmetry": 0.09, "Vzz_axis": "towards a neighbouring Se", "isotope": "75As", "quadrupole_coupling_size_MHz": 138, "highest_NQR_line_MHz": 69.2}, "Se": {"Vzz_1e21_V_per_m2": 12.2, "asymmetry": 0.21}}}, "structure": {"cell": {"a": 5.838, "b": 5.858, "c": 5.828}, "sites": [["Ni", "4a", 0.0033, 0.2452, 0], ["As", "4a", 0.1226, 0.1238, 0.3758], ["Se", "4a", 0.1194, 0.6318, 0.118]], "relaxed_in": "r²SCAN", "starting_structure": "a calculated one from the Alexandria database"}, "ground_state": {"method": "r²SCAN", "program": "our DFT code", "energy_above_hull_meV_per_atom": 0, "magnetic_order": "none"}, "notes_on_the_results": {"notes": ["Among the atoms of As, Vzz lies along 4 different directions.", "By Löwdin's projections, As's p orbital along the axis of Vzz holds 0.91 electrons, and the two across it 1.22 each on average. These counts move charge from anions to cations, so they compare only between sites with like neighbours, and to about 0.03 electron. In our tests such counts followed large changes of a gradient, but not always those of about 10%.", "At Ni and Se, a coarser mesh of k-points may change the gradient by up to a quarter, or by 0.04 × 10²¹ V/m² where it is small."]}, "run_times": {"this_property": ["Our DFT code, r²SCAN single point with electric field gradients (12 atoms, 896 k-points): 40 s on 16 vCPUs (Intel Xeon).", "Our DFT code, r²SCAN single point with electric field gradients (12 atoms, 432 k-points): 1.7 min on 4 vCPUs (Intel Xeon).", "Our DFT code, r²SCAN single point (12 atoms, 432 k-points): 2.2 min on 4 vCPUs (Intel Xeon).", "Together these used 26 vCPU-minutes."]}}